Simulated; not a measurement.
{"formula": "Cs2S5", "space_group": "P2_12_12_1", "property": "large polarons", "method": {"name": "r²SCAN+rVV10, by Fröhlich's model and Feynman's solution of it, from the band masses, the Born charges and the vibrations at Γ, with the response to a field in r²SCAN", "program": "dft", "known_error": "In our tests on six simple semiconductors and halides, the electrons' coupling lay within 20% of the value that follows from measurements in five (listed by Devreese, arXiv:cond-mat/0004497) and was half of it in CuCl (whose measured phonon we took from memory), and holes, edges of d or f bands and compounds of Pb, Bi or Po weren't tested."}, "notes": ["Masses are in electron masses, at the polar phonons' energy from each band edge, and α is the Fröhlich coupling. The model leaves out short-range forces, which can trap a carrier whatever its α.", "Here k is in the reciprocal vectors of the cell that is given.", "The remaining notes are on the crystal's structure and ground state.", "The gap in r²SCAN+rVV10 is typically 20 to 30% too narrow, by our tests."], "caution": "Some of these results are doubtful; see the notes after them.", "values": {"electron_frohlich_coupling": null, "electron_polaron_binding_meV": null, "electron_polaron_mass_m_e": null, "hole_frohlich_coupling": null, "hole_polaron_binding_meV": null, "hole_polaron_mass_m_e": null, "mean_longitudinal_polar_phonon_meV": null}, "structure": {"cell": {"a": 6.741, "b": 7.165, "c": 18.106}, "sites": [["Cs", "4a", 0.075, 0.2375, 0.1611], ["Cs", "4a", 0.1058, 0.0762, 0.5184], ["S", "4a", 0.0473, 0.7315, 0.1556], ["S", "4a", 0.0664, 0.8968, 0.8094], ["S", "4a", 0.0705, 0.1236, 0.8817], ["S", "4a", 0.0893, 0.5738, 0.5243], ["S", "4a", 0.2564, 0.6892, 0.8493]], "relaxed_in": "r²SCAN+rVV10", "starting_structure": "a measured one from the Crystallography Open Database"}, "ground_state": {"method": "r²SCAN+rVV10", "program": "dft", "energy_above_hull_meV_per_atom": 0, "magnetic_order": "none"}, "notes_on_the_results": {"notes": ["A polar vibration is so soft that the coupling depends on small errors in the forces. The lowest polar one lies at 16 cm⁻¹, and its kinetic energy is 72% Cs and 28% S. Adding (2.5 meV)² to the square of each vibration's energy changes the coupling by more than our limit of 8%.", "ε∞ is 3.79 and ε₀ is 6.07, and 1/ε∞ − 1/ε₀, as a mean over directions, is 0.0996. The longitudinal polar modes that screen most lie between 6 and 21 meV. One mean stands for them only roughly. Of all this, only ε∞ counts as a value.", "Electrons, at Γ: the conductivity mass is 2.2, and α uses ⟨√m⟩² = 2.4. Summed over the polar modes, α is 5.14, and with a mean phonon of 14 meV the length √(ħ/2mω) is 10.9 Å. The polaron is bound by 75.0 meV, and its mass is 12. With the band's anisotropy, the coupling is taken to add to the polaron's mass as α = 5.63 would in a round band. By direction and band, the masses run from about 1.3 to 5.4 or more, so one mass stands for them only roughly. The polaron's mass is unsure, since at so strong a coupling it rises steeply with any error in α, and the carrier may trap itself. None of these numbers for the electrons counts as a value, since they rest on that soft vibration.", "Holes, at a point near k = (0.09, 0, 0): the conductivity mass is 2.6, and α uses ⟨√m⟩² = 2.8. Summed over the polar modes, α is 5.42, and with a mean phonon of 14 meV the length √(ħ/2mω) is 9.9 Å. The polaron is bound by 81.2 meV, and its mass is 18. With the band's anisotropy, the coupling is taken to add to the polaron's mass as α = 6.04 would in a round band. By direction and band, the masses run from about 1.7 to 7.0 or more, so one mass stands for them only roughly. The polaron's mass is unsure, since at so strong a coupling it rises steeply with any error in α, and the carrier may trap itself. None of these numbers for the holes counts as a value, since they rest on that soft vibration, and since in r²SCAN+rVV10 another valley at a point near k = (0, 0.48, 0), or a flat stretch of the band, lies within 0.05 eV of their edge, and the model leaves that out.", "The lowest vibration at Γ, at 16 cm⁻¹, is too near zero to tell whether the crystal would distort.", "The remaining notes are on the crystal's structure and ground state.", "Learned potentials relaxed some other structures of this formula and put them higher, and DFT didn't calculate them, so one may still be lower."]}, "run_times": {"this_property": ["r²SCAN+rVV10 finite-difference Γ-point phonons with their ground state (28 atoms, 18 k-points): 13 s on one H100 GPU.", "r²SCAN DFPT permittivity and Born charges with their ground state (28 atoms, 18 k-points, further k-points of its own for the field's response): 3.5 min on 4 vCPUs (AMD EPYC 9R14).", "r²SCAN+rVV10 single point with band energies, 5 runs (28 atoms, 12 k-points): from 24 s (bands at 16 k-points) to 89 s (bands at 98 k-points) on 16 vCPUs, summing to 3.9 min.", "Together these used 76 vCPU-minutes and 13 s of an H100."]}}